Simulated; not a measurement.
{"formula": "MgP4O6Cl10", "space_group": "P-1", "property": "spin–orbit splittings at the band edges", "method": {"name": "r²SCAN with spin–orbit coupling", "program": "dft", "known_error": "In our tests on 11 semiconductors with no atom heavier than tellurium, r²SCAN's split-off energies were typically 5% under the measured ones (in Carrier and Wei, arXiv:cond-mat/0403409), while its gaps are usually too narrow, and its spin splittings have had only one test against measurement (Sakano et al., arXiv:1205.3005)."}, "notes": ["The bands, and so the gap, were made self-consistent with spin–orbit coupling, with no atom moved.", "The crystal has an inversion, which with time reversal keeps every level twofold, so no band's spins are split.", "The remaining notes are on the crystal's structure and ground state.", "The gap in r²SCAN+rVV10 is typically 20 to 30% too narrow, by our tests."], "structure": {"cell": {"a": 9.792, "b": 10.677, "c": 11.229, "alpha": 110.49, "beta": 94.04, "gamma": 117.8}, "sites": [["Mg", "2i", 0.2421, 0.0161, 0.4456], ["P", "2i", 0.0163, 0.157, 0.4143], ["P", "2i", 0.0943, 0.2921, 0.8238], ["P", "2i", 0.3832, 0.7644, 0.3548], ["P", "2i", 0.4476, 0.1715, 0.2506], ["O", "2i", 0.0206, 0.8387, 0.3016], ["O", "2i", 0.142, 0.9632, 0.586], ["O", "2i", 0.169, 0.1699, 0.4626], ["O", "2i", 0.3072, 0.8549, 0.4085], ["O", "2i", 0.3216, 0.057, 0.2842], ["O", "2i", 0.4571, 0.1913, 0.5729], ["Cl", "2i", 0.0064, 0.87, 0.778], ["Cl", "2i", 0.0463, 0.254, 0.9813], ["Cl", "2i", 0.0453, 0.3711, 0.5106], ["Cl", "2i", 0.1025, 0.4913, 0.8578], ["Cl", "2i", 0.2319, 0.5372, 0.3168], ["Cl", "2i", 0.3174, 0.3408, 0.8357], ["Cl", "2i", 0.3422, 0.8119, 0.7099], ["Cl", "2i", 0.3896, 0.1156, 0.0574], ["Cl", "2i", 0.3889, 0.7478, 0.168], ["Cl", "2i", 0.4949, 0.3891, 0.3408]], "relaxed_in": "r²SCAN+rVV10", "starting_structure": "a measured one from the Crystallography Open Database"}, "values": {"r²SCAN_gap_without_the_coupling_eV": 4.36, "r²SCAN_gap_with_the_coupling_eV": 4.35, "valence_top_at": "Γ", "conduction_bottom_at": "Γ", "valence_spin_splitting_meV": 0, "valence_spin_splitting_coefficient_α_eV_Å": 0, "conduction_spin_splitting_meV": 0, "conduction_spin_splitting_coefficient_α_eV_Å": 0}, "ground_state": {"method": "r²SCAN+rVV10", "program": "dft", "energy_above_hull_meV_per_atom": 0, "magnetic_order": "none"}, "notes_on_the_results": {"notes": ["Without the coupling, neither edge is a threefold level that lies clear of the other bands, so no split-off energy is given."]}, "run_times": {"this_property": ["r²SCAN single point (42 atoms, 12 k-points): 28 s on 4 vCPUs (Intel Xeon 6975P-C).", "r²SCAN single point (42 atoms, 48 k-points): 3 s on one H100 GPU.", "r²SCAN single point with band energies (42 atoms, 12 k-points, bands at 36 k-points): 3 s on one H100 GPU.", "r²SCAN single point with band energies (42 atoms, 12 k-points, bands at 14 k-points): 16 s on 16 vCPUs (AMD EPYC).", "r²SCAN+SOC single point with band energies (42 atoms, 12 k-points, with a search for the band edges over many further k-points): 36 s on 16 vCPUs (AMD EPYC).", "Together these used 16 vCPU-minutes and 6 s of an H100."]}}